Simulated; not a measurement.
{"material": "amorphous Hf₆₅Al₂₇Si₈ oxide", "nominal_atomic_percent": {"Al": 9.42, "Hf": 22.69, "O": 65.1, "Si": 2.79}, "how_its_cells_were_made": "The learned potential PET-MAD-S 1.6 cooled 6 melts of about 102 atoms (starting temperature 4200 to 4500 K) at 93 to 98 K/ps, with its pressure corrected to DFT's, to 45% of their starting temperature, and then to 300 K in a few ps. VASP, in r²SCAN+rVV10 without spin, then relaxed each glass's atoms and volume at 0 K. Springs kept the hot anions from pairing. So fast a quench leaves more disorder than a real glass has, and the composition may really crystallise or unmix.", "cells": 6, "density": {"method": "The volume that VASP's r²SCAN+rVV10 gave after the learned potential's quench.", "known_error": "It was 4% from the measured density (root mean square) in 45 oxide glasses and dense films.", "g_per_cm3": 7.5}, "thermal_conductivity": {"method": "Calculated by the harmonic theory of Allen and Feldman, in r²SCAN+rVV10 without spin, by our plane-wave PAW DFT code. That relaxed each cell's atoms again at its volume, to 0.003 eV/Å, and found its force constants by perturbation theory, at 500 eV and Γ. They were interpolated to 4×4×4 wavevectors, with the long-ranged forces of the Born charges. A mode's diffusivity sums its couplings to the others by the heat flux, and we gave that sum's delta function a Gaussian's standard deviation of 1.2 to 1.3 meV, which is four spacings of the lower half of the modes. The modes have Bose–Einstein statistics, and the structure is frozen at every temperature. Anharmonicity, the long free paths of sound waves, any electrons' heat and a film's interfaces are left out.", "known_error": "It usually reads low, and it failed its check on films. For about 55 bulk oxide glasses at room temperature, it gave a median 0.8 of the measured value, and 0.65 to 1.1 for eight in ten. About a quarter of those were measured as diffusivities, which we multiplied by our own heat capacities. For 19 oxide and nitride films the median was 0.8 too, but that range was 0.5 to 1.6, and it predicted the changes between one laboratory's films no better than assuming none. In–Zn and In–Ga–Zn oxides read 0.45 to 0.75, and no oxide of Hf or Zr could be checked. Other temperatures are nearly unchecked, and the cold values can be much lower still, as Si₃N₄'s was at 100 K.", "numerical_tests": "In tests on three to fourteen oxide cells each, other k-points, a higher cutoff or HSE06 moved the value at 300 K by under 2%. Twice the atoms moved Al₂O₃'s by 2%, and SiO₂'s by −1 ± 8%. VASP's force constants, with our own sum, agreed within 3% in two cells.", "at_300_k_w_per_m_k": 0.827, "its_standard_error_over_the_cells": 0.02, "by_cell_at_300_k_w_per_m_k": {"1": 0.876, "2": 0.749, "3": 0.795, "4": 0.856, "5": 0.88, "6": 0.805}, "thermal_diffusivity_at_300_k_mm2_per_s": 0.334, "by_temperature_w_per_m_k": {"100 K": 0.381, "150 K": 0.54, "200 K": 0.665, "250 K": 0.758, "300 K": 0.827, "400 K": 0.915, "500 K": 0.965, "600 K": 0.996}}, "minimum_thermal_conductivity": {"method": "Cahill and Pohl's formula, for comparison, with the speeds of sound from Voigt's averages of VASP's r²SCAN+rVV10 elastic constants. For those a learned potential proposed how the ions follow a strain.", "known_error": "For about 75 oxides and nitrides, the value at 300 K was a median 1.0 times the measured one, and 0.7 to 1.6 for eight in ten. Such cells' Young's moduli average about a fifth under the measured ones, so the speeds are probably a tenth low.", "longitudinal_and_transverse_speeds_km_per_s": [5.14, 2.7], "at_300_k_w_per_m_k": 0.99, "at_high_temperature_w_per_m_k": 1.1}, "thermodynamics": {"method": "Our harmonic sums over the same r²SCAN+rVV10 modes of our DFT code, at constant volume.", "known_error": "They weren't checked against measurements. They leave out anharmonicity, expansion, the glass transition and the configurational entropy.", "heat_capacity_j_per_g_k": {"100 K": 0.128, "150 K": 0.196, "200 K": 0.253, "250 K": 0.297, "300 K": 0.33, "400 K": 0.374, "500 K": 0.4, "600 K": 0.417}, "vibrational_entropy_at_300_k_j_per_k_and_mole_of_atoms": 18.1, "zero_point_energy_mev_per_atom": 76.1}, "vibrations": {"method": "Our sums over the same harmonic r²SCAN+rVV10 modes and Allen–Feldman diffusivities of our DFT code, with the cells pooled. A participation ratio is 1 where all atoms share a mode's energy equally.", "known_error": "They weren't checked against measurements. In four cells of various glasses, VASP's wavenumbers agreed within about 5 cm⁻¹ (root mean square). So small a cell describes the lowest band poorly, and overstates a localised mode's participation ratio.", "columns": ["per cent of the modes", "their mean diffusivity in mm²/s", "per cent of the conductivity at 300 K", "their mean participation ratio at Γ", "per cent of the infrared intensity at Γ, by the Born charges of every cell"], "by_wavenumber_per_cm": {"0 to 100": [8.1, 0.557, 18.6, 0.2, 0.7], "100 to 200": [16.6, 0.359, 23.8, 0.27, 3.7], "200 to 300": [14.1, 0.301, 15.8, 0.38, 12.2], "300 to 400": [13.5, 0.303, 13.6, 0.38, 17.4], "400 to 500": [13.7, 0.302, 11.9, 0.35, 18.5], "500 to 600": [11.7, 0.278, 7.9, 0.31, 20.1], "600 to 700": [8.3, 0.289, 4.7, 0.27, 9.6], "700 to 800": [6.6, 0.249, 2.6, 0.21, 6.5], "800 to 900": [4.5, 0.158, 0.9, 0.11, 5.5], "900 to 1000": [2.1, 0.083, 0.2, 0.05, 3.3], "1000 to 1100": [1.0, 0.055, 0.0, 0.03, 2.3], "1100 to 1200": [0.1, 0.054, 0.0, 0.03, 0.3]}}, "dielectric_response": {"method": "Perturbation theory in r²SCAN+rVV10 by our DFT code, on a shifted 2×2×2 mesh, with the ions' part from the harmonic modes at Γ. One soft mode can dominate that part in a cell, so these are medians over every cell.", "known_error": "These weren't themselves checked against measurements. In 356 oxide cells both constants were a median 2% above those of a method in VASP, whose static constant erred by about 25% against measured oxides. That one was 1.6 to 1.8 times too high for five of nine films with much La or Zr, and only 0.4 to 0.6 of the four highest measured constants, those of Nb₂O₅, SrTa₂O₆, LaLuO₃ and a bismuth borate.", "electronic_dielectric_constant": 3.84, "static_dielectric_constant": 15.0, "mean_born_charges_e": {"Al": 3.02, "Hf": 4.84, "O": -2.27, "Si": 3.45}}, "run_times": ["r²SCAN+rVV10 relaxation, perturbation theory with a field and Allen–Feldman sums in our DFT code, 6 runs (98 to 103 atoms): 582 to 799 s each on 16 vCPUs (AMD EPYC)."]}